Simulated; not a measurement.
{"formula": "NaCuSe", "space_group": "P4/nmm", "property": "quasiparticle band gap", "method": {"name": "G₀W₀ from r²SCAN with the DFT code's correction for the incomplete basis, without phonons or spin–orbit coupling, but for the values that name the coupling", "program": "The DFT code, with the basis correction from", "known_error": "In our tests on 40 compounds of Cu, G₀W₀ from r²SCAN with the basis correction and the self-energy's diagonal alone missed 26 measured band gaps by 0.3 eV on average (by 14% in the median) and by 0.8 at worst, and was too wide in 6 and too narrow in 20. It lay from 0.19 eV below to 0.78 eV above the 14 measured optical gaps, which excitons can lower, and differed from them by 7% in the median. Spin–orbit coupling was included in those tests."}, "notes": ["For the gap with spin–orbit coupling, each band edge is moved as the coupling moves it in r²SCAN.", "The remaining notes are on the crystal's structure and ground state.", "A real form can lie above another if it is made at high pressure or temperature. DFT can also misrank two forms, as r²SCAN puts rutile above anatase, and hcp Co above bcc."], "caution": "The crystal's structure or ground state is in some doubt; see the notes after the results.", "values": {"band_gap_eV": 1.44, "gap_type": "direct", "valence_top_at": "Γ", "conduction_bottom_at": "Γ", "least_direct_gap_eV": 1.44, "numerical_error_eV": 0.26, "quasiparticle_weight_at_valence_top": 0.7, "quasiparticle_weight_at_conduction_bottom": 0.77, "gap_between_the_same_states_in_r²SCAN_eV": 0.57, "gap_between_the_same_states_with_bare_exchange_eV": 8.8, "band_gap_with_spin_orbit_eV": 1.39, "least_direct_gap_with_spin_orbit_eV": 1.39}, "structure": {"origin_choice": 2, "cell": {"a": 4.053, "c": 6.826}, "sites": [["Na", "2c", 0.25, 0.25, 0.338], ["Cu", "2a", 0.75, 0.25, 0], ["Se", "2c", 0.25, 0.25, 0.7772]], "relaxed_in": "r²SCAN", "starting_structure": "a measured one from the Crystallography Open Database"}, "ground_state": {"method": "r²SCAN", "program": "dft", "energy_above_hull_meV_per_atom": 41, "band_gap_eV": 0.57, "magnetic_order": "none"}, "notes_on_the_results": {"notes": ["On 144 k-points, with the screening and the empty bands cut off at 100 eV, G₀W₀'s gap is an unconverged 0.86 eV between the final edge states. Extrapolating the mesh, from 72 and 144 points, changes that by +0.06 eV. The DFT code's own correction for the incomplete basis, taken from two further runs on that finer mesh, one without it and one with it and with the program's own choice of bands and screening cutoff, changes it by +0.52 eV. The numerical error is about ±0.26 eV, mostly from the basis. The basis's share of that error isn't measured for this crystal, but is taken as 40% of the correction, and at least 0.25 eV.", "The compact d levels of Cu converge very slowly with the basis in GW, so where they form a band edge, the gap rests on the DFT code's correction for that basis, and may be off by a few tenths of an eV.", "As is usual, this G₀W₀ takes only the self-energy's diagonal, and linearises the quasiparticle equation. The weights Z are from the runs without the basis correction.", "The DFT code gives the quasiparticle levels and their correction for the basis, and our own scripts extrapolate them in k-points and interpolate them onto a denser mesh of k-points.", "The remaining notes are on the crystal's structure and ground state.", "Another structure of this formula, one built by analogy with a form of KCuSe, in space group P6_3/mmc, lies 16 meV per atom below the crystal."]}, "run_times": {"this_property": ["G₀W₀@r²SCAN quasiparticle energies with their ground state (6 atoms, 72 k-points, 299 bands, 100 eV screening cutoff): 32 s on 4 vCPUs (Intel Xeon).", "G₀W₀@r²SCAN quasiparticle energies with their ground state (6 atoms, 144 k-points, 299 bands, 100 eV screening cutoff): 14 s on 16 vCPUs (Intel Xeon).", "r²SCAN single point with band energies (6 atoms, 192 k-points, bands at 23 k-points): 9 s on 4 vCPUs (Intel Xeon).", "G₀W₀@r²SCAN quasiparticle energies without the basis correction, with their ground state (6 atoms, 144 k-points, 299 bands, 100 eV screening cutoff): 71 s on 4 vCPUs (Intel Xeon).", "G₀W₀@r²SCAN quasiparticle energies with the basis correction, with their ground state (6 atoms, 144 k-points, 206 bands, 100 eV screening cutoff): 58 s on 4 vCPUs (Intel Xeon).", "r²SCAN+SOC single point with band energies (6 atoms, 128 k-points, with a search for the band edges over many further k-points): 11 s on 16 vCPUs (Intel Xeon).", "Together these used 18 vCPU-minutes."]}}